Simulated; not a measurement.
{"formula": "Rh3Si4", "space_group": "Pnma", "property": "Bader charges", "method": {"name": "r²SCAN, with Bader's analysis of the density", "program": "our DFT code", "known_error": "In our tests on over 100 crystals, our DFT code's and VASP's mean charges of an element differed by 0.01 e in the median, and by about 0.3 e at most, in perchlorates, where our DFT code's match a calculation with all the electrons."}, "notes": ["Sites are numbered by element in the order of the structure's list, and are given only where an element's atoms differ by 0.05 e or more.", "A Bader charge is not an oxidation state: in a salt it's usually smaller, and in an alloy it also counts how the atoms share the space.", "Our own script averages the atoms' charges, and gives any maximum of the density on a bond between two like atoms of a non-metal or metalloid to those atoms.", "Electrons between the atoms, as in an electride, count as an atom's unless the density has a maximum there."], "structure": {"cell": {"a": 18.81, "b": 3.622, "c": 5.828}, "sites": [["Rh", "4c", 0.0322, 0.25, 0.1884], ["Rh", "4c", 0.1763, 0.25, 0.0051], ["Rh", "4c", 0.3256, 0.25, 0.1147], ["Si", "4c", 0.1431, 0.25, 0.3881], ["Si", "4c", 0.2683, 0.25, 0.7231], ["Si", "4c", 0.4098, 0.25, 0.4296], ["Si", "4c", 0.4507, 0.25, 0.9806]], "relaxed_in": "r²SCAN", "starting_structure": "a calculated one from the Materials Project"}, "values": {"mean_charges_e": {"Rh": -1.06, "Si": 0.8}, "charges_of_unlike_sites_e": {"Rh1": -0.92, "Rh2": -1.06, "Rh3": -1.2, "Si1": 1.19, "Si2": 0.72, "Si3": 0.66, "Si4": 0.61}, "mean_basin_volumes_Å3": {"Rh": 17.7, "Si": 11.5}}, "ground_state": {"method": "r²SCAN", "program": "our DFT code", "energy_above_hull_meV_per_atom": 0, "magnetic_order": "none"}, "run_times": {"this_property": ["Our DFT code, r²SCAN single point with Bader charges (28 atoms, 252 k-points): 44 s on 16 vCPUs (AMD EPYC)."]}}